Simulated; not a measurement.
{"reaction": "SiH3(NH2) → SiH3 + NH2", "what": "Loss of NH2 from aminosilane as a radical, in the gas", "ligands": {"NH2": "amido"}, "about": "Each species is calculated as one uncharged molecule in vacuum, in its lowest form found, whatever its form in a real solid, liquid or vapour. Molecules are chosen to fill series, and some have never been made.", "series": ["Loss of NH2 from MH3(NH2) as a radical, in the gas", "Loss of X from SiH3X as a radical, in the gas", "Loss of NH2 from Si(NH2)Z3 as a radical, in the gas"], "method": {"program": "The DFT code, in Gaussian basis sets, with all electrons and scalar relativity (X2C).", "structures": "Shapes, conformers and spins were searched with the learned potential OrbMol-v2. The lowest few of each spin were then relaxed in PBE0-D3(BJ), which also gave the harmonic vibrations. That used x2c-TZVPPall on C and H, and the energies' basis on other atoms.", "energies": "Single points on those structures, each with a search for lower electronic states, in x2c-TZVPPall (quadruple zeta from K on) with added diffuse functions, and with no counterpoise correction. Open shells are unrestricted, and so is a singlet where that lowers it. Each species has the spin that is lowest in ωB97M-V, which is the main method. ωB97M(2) is a double hybrid.", "CCSD(T)": "On restricted Hartree–Fock orbitals, in x2c-TZVPPall, plus MP2's change on going to x2c-QZVPPall with added diffuse functions. Hf to Hg instead have cc-pwCVTZ-PP and cc-pwCVQZ-PP, with core potentials. The valence is correlated, with any shells just under it, and the rest is frozen. It isn't extrapolated to a complete basis.", "thermal_terms": "An ideal gas at 1 bar, of rigid rotors with PBE0-D3(BJ)'s unscaled harmonic vibrations. The entropy of modes under about 100 cm⁻¹ is damped by Grimme's formula. Only one conformer counts, so entropies and free energies of floppy molecules are rough. All the methods share these terms, and the spin–orbit shift.", "charges_and_bond_orders": "Intrinsic charges and spin populations come from the DFT code's own form of intrinsic atomic orbitals, and bond orders are Wiberg–Mayer indices in similar orbitals.", "spin_orbit_coupling": "Only degenerate radicals' first-order lowering is counted, from their PBE0 orbitals, or for a free atom from the DFT code's built-in PBE atom."}, "check_against_measurements": "This reaction counts as unchecked, as the check had too few cases like it. On 36 measured main-group bond enthalpies (nearly all to H, halogens or alkyls, and none of them to Ga or In), ωB97M-V is off by a mean of 10 kJ/mol (3.1%), and passes the marks that were set beforehand.", "check_of_the_search": "Of 139 random reactions that were searched again, with 2.5 times the effort and other random starts, 0 of 263 species and 2 of 32 saddles came out over 4 kJ/mol lower. The largest fall in a barrier was 41 kJ/mol (13%). The reaction enthalpies moved by a mean of 0.1 kJ/mol (0.04%). That leaves out 1 whose repeat hadn't ended.", "products_less_reactants": {"enthalpy_at_298_K_kJ_per_mol": {"ωB97M-V": 433.3, "PBE0-D3(BJ)": 411.3, "r²SCAN-D4": 399.6, "ωB97M(2)": 433.6, "CCSD(T)": 424.5}, "agreement": "The 5 values agree on its sign. They span 34 kJ/mol, or 8% of ωB97M-V's.", "its_parts_kJ_per_mol": {"ωB97M-V electronic energy": 452.7, "spin–orbit shift": 0.0, "PBE0-D3(BJ) zero-point energy": -26.1, "heating to 298 K": 6.7}, "PBE0-D3(BJ)_entropy_at_298_K_J_per_mol_K": 147, "ωB97M-V_Gibbs_energy_at_1_bar_kJ_per_mol": {"298 K": 389, "500 K": 359, "700 K": 330}, "D3(BJ)_dispersion's_part_of_PBE0's_value_kJ_per_mol": 3.7}, "the_broken_bond_in_PBE0-D3(BJ)": {"ligand": "NH2", "distances_Å": {"Si–N": 1.721}, "bond_order": 0.92, "relaxed_force_constant_N_per_m": 386, "ligand's_intrinsic_charge_e": -0.36, "ligand's_Bader_charge_e": -0.78, "electronic_energy_to_part_the_unrelaxed_fragments_kJ_per_mol": 435, "their_relaxation_afterwards_kJ_per_mol": {"the rest": -2, "the ligand": -4}}, "ceilings_on_the_rate": {"method": "A rough ceiling, as no path was searched: the equilibrium constant, times the rate at which the two products would rejoin if every collision of hard spheres 5 Å across did so, and at most kT/h. A barrier to rejoining, a change of spin or the need to line up makes the real rate lower, perhaps by powers of ten. It's the forward rate alone, in the high-pressure limit, so a small molecule at a reactor's pressure can be far slower, and a surface far faster. The rates aren't checked against measurements, and an error of 10 kJ/mol changes one 8-fold at 300 °C. The methods share their entropies, whose error can be tenfold too, and isn't in the spread.", "200 °C": {"log10_of_the_rate_per_s": {"ωB97M-V": -30.0, "PBE0-D3(BJ)": -27.6, "r²SCAN-D4": -26.3, "ωB97M(2)": -30.1, "CCSD(T)": -29.1}, "spread_across_methods_in_powers_of_ten": 3.8, "in_ωB97M-V": {"set_by": "the products' parting", "ΔH_kJ_per_mol": 434, "log10_of_the_prefactor_of_exp(−ΔH/RT)_per_s": 17.9}}, "300 °C": {"log10_of_the_rate_per_s": {"ωB97M-V": -21.7, "PBE0-D3(BJ)": -19.7, "r²SCAN-D4": -18.6, "ωB97M(2)": -21.7, "CCSD(T)": -20.9}, "spread_across_methods_in_powers_of_ten": 3.1, "in_ωB97M-V": {"set_by": "the products' parting", "ΔH_kJ_per_mol": 433, "log10_of_the_prefactor_of_exp(−ΔH/RT)_per_s": 17.8}}, "400 °C": {"log10_of_the_rate_per_s": {"ωB97M-V": -15.9, "PBE0-D3(BJ)": -14.2, "r²SCAN-D4": -13.3, "ωB97M(2)": -15.9, "CCSD(T)": -15.2}, "spread_across_methods_in_powers_of_ten": 2.6, "in_ωB97M-V": {"set_by": "the products' parting", "ΔH_kJ_per_mol": 433, "log10_of_the_prefactor_of_exp(−ΔH/RT)_per_s": 17.7}}}, "species": [{"species": "SiH3(NH2)", "name": "aminosilane", "formula": "H5NSi", "spin": "singlet", "starts_relaxed": {"by the learned potential": 24, "by DFT, until clearly higher": 3}, "in_PBE0-D3(BJ)": {"bonds_to_the_centre": [{"ligand": "H", "count": 3, "distances_Å": {"Si–H": 1.485}, "bond_order": 0.94, "relaxed_force_constant_N_per_m": 283, "ligand's_intrinsic_charge_e": -0.14}, {"ligand": "NH2", "count": 1, "distances_Å": {"Si–N": 1.721}, "bond_order": 0.92, "relaxed_force_constant_N_per_m": 386, "ligand's_intrinsic_charge_e": -0.36}], "angles_degrees": {"H–Si–H": [107, 111], "H–Si–N": [108, 116]}, "centre's_charge_e": {"intrinsic": 0.81, "Bader": 2.83}, "dipole_moment_D": 1.26, "highest_filled_level_eV": -7.46, "orbital_gap_eV": 7.09, "zero_point_energy_kJ_per_mol": 131.9, "entropy_at_298_K_J_per_mol_K": 264, "strongest_harmonic_infrared_bands_[cm⁻¹,km/mol]": [[393, 173], [920, 143], [978, 249], [2172, 169], [2226, 208]], "atoms_Å": "Si 0.000 0.000 0.000; H -0.467 -1.001 -0.991; H 0.239 1.310 -0.655; H -1.098 0.192 0.994; N 1.500 -0.551 0.638; H 2.062 0.069 1.198; H 1.583 -1.497 0.972"}}, {"species": "SiH3", "name": "silyl radical", "formula": "H3Si", "spin": "doublet", "⟨S²⟩_in_ωB97M-V": 0.751, "starts_relaxed": {"by the learned potential": 16, "by DFT, until clearly higher": 3}, "in_PBE0-D3(BJ)": {"bonds_to_the_centre": [{"ligand": "H", "count": 3, "distances_Å": {"Si–H": 1.485}, "bond_order": 0.98, "relaxed_force_constant_N_per_m": 282, "ligand's_intrinsic_charge_e": -0.1}], "angles_degrees": {"H–Si–H": [111]}, "centre's_charge_e": {"intrinsic": 0.3, "Bader": 2.0}, "centre's_intrinsic_spin_population": 1.01, "dipole_moment_D": 0.01, "highest_filled_level_eV": -6.4, "orbital_gap_eV": 3.84, "zero_point_energy_kJ_per_mol": 55.4, "entropy_at_298_K_J_per_mol_K": 217, "strongest_harmonic_infrared_bands_[cm⁻¹,km/mol]": [[746, 54], [925, 114], [2195, 7], [2235, 209]], "atoms_Å": "Si 0.000 0.000 0.000; H 1.078 -0.775 -0.666; H 0.330 1.447 0.047; H -0.283 -0.531 1.358"}}, {"species": "NH2", "name": "aminyl radical", "formula": "H2N", "smiles": "[NH2]", "spin": "doublet", "⟨S²⟩_in_ωB97M-V": 0.753}], "run_times": ["search over shapes, conformers and spins, with the learned potential OrbMol-v2, 3 runs (3 to 7 atoms): 11 to 56 s each on 4 vCPUs (AMD EPYC).", "PBE0-D3(BJ) relaxations and vibrations, in the DFT code, 3 runs (3 to 7 atoms): 10 to 23 s each on 4 vCPUs (AMD EPYC).", "single points in four functionals, with PBE0's charges and bond orders, in the DFT code, 3 runs (3 to 7 atoms): 11 to 25 s each on 4 vCPUs (AMD EPYC).", "CCSD(T) in a triple-zeta basis, and MP2 in a quadruple-zeta one, in the DFT code, 3 runs (3 to 7 atoms): 4 to 10 s each on 4 vCPUs (AMD EPYC).", "PBE0-D3(BJ) single points of the two unrelaxed fragments, in the DFT code (4 atoms): 6 s on 4 vCPUs (AMD EPYC)."]}